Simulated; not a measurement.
{"material": "amorphous Si₈₆B₁₄ at 2.199 g/cm³", "family": "covalent amorphous films", "design": {"base": "Si", "second": "B", "second_percent": 14, "third": null, "third_percent": 0, "fourth": null, "fourth_percent": 0, "packing": 94}, "nominal_atomic_percent": {"B": 14.0, "Si": 86.0}, "method": "One cell of this glass, which learned potentials quenched from the melt and DFT then relaxed. One cell's values scatter about the glass's. Springs hindered gas molecules from forming while it was hot, and where there is Si they also hinder any O from bonding to C or H. The density is an input. So fast a quench leaves far more dangling bonds than a real film has, and the composition may really crystallise or unmix. VASP then calculated the cells in r²SCAN+rVV10 at one k-point, without spin. A cell counts as relaxed if no force is over 0.15 eV/Å. A learned potential proposes how the ions follow a strain or a field, and directions in which it slides are pinned. That can leave one cell's modulus a fifth too high. The moduli are Voigt's averages, an upper bound. Neighbours are counted within 0.4 Å of the sum of their covalent radii but not across four-membered rings, and their means are over the atoms other than hydrogen. The mean bond length averages each kind of bond's median, and leaves out bonds to hydrogen. The formation energy is from the elements' crystals and molecules, whose runs had their own cutoff and k-meshes, with no correction. The electrons' responses are plain r²SCAN's. The spectrum is of independent electrons on a finer mesh, with the empty bands raised by HSE06's shift. The index is at 633 nm, from ε∞ in a finite field, with that spectrum's dispersion. A defect's absorption can pull a cell's index below √ε∞.", "check_against_measurements": {"summary": "Against measurements on deposited films, at their measured densities, this method's mean error, and its root-mean-square error in a change, were: Young's modulus 15% high and 31% (9 cases, and 4 with no value); index 31% high and 76% (10 cases, and 7 with no value); dielectric constant κ 4% low and 23% (13 cases, and 1 with no value). Over amorphous materials of all sorts, they were 1% high and 2% for 50 bond lengths, and 1% high and 13% for 53 coordination numbers. The index did no better than predicting no change. No formation energy or thermal conductivity was compared.", "properties": {"Young's modulus": {"bar": "missed, with an error in a change of 31%, against a bar of 22% and 143% for predicting no change", "least_change_taken_as_resolved": "37%"}, "dielectric constant κ": {"bar": "missed, with an error in a change of 23%, against a bar of 15% and 40% for predicting no change", "least_change_taken_as_resolved": "27%"}, "mean bond length": {"bar": "missed, with an error in a change of 2.7% among films, against a bar of 2% and 22% for predicting no change", "least_change_taken_as_resolved": "4%"}, "mean coordination number": {"bar": "missed, with an error in a change of 13% (15% among films), against a bar of 10% and 69% for predicting no change", "least_change_taken_as_resolved": "17%"}}, "failed": {"refractive index": "an error in a change of 76%, against a bar of 3.5% and 18% for predicting no change"}}, "atoms_in_the_cell": {"B": 14, "Si": 86}, "density_g_per_cm3": 2.199, "youngs_modulus_gpa": 119.03, "mean_coordination": 4.02, "mean_bond_length_angstrom": 2.299, "formation_energy_ev_per_atom": 0.316, "pressure_gpa": -3.73, "bulk_modulus_gpa": 69.611, "shear_modulus_gpa": 48.983, "failures": [], "structure_from_the_learned_potential": {"cubic_cell_side_angstrom": 12.468, "positions_angstrom": {"B": [[0.473, 7.348, 10.434], [0.351, 7.629, 8.674], [2.698, 12.414, 1.329], [11.471, 6.988, 7.81], [8.963, 5.128, 8.117], [1.531, 5.803, 6.499], [2.833, 9.566, 9.381], [8.293, 6.601, 7.441], [0.575, 6.19, 7.791], [1.493, 6.448, 9.416], [3.131, 5.645, 6.326], [7.839, 3.968, 7.753], [0.803, 8.211, 11.769], [9.691, 11.527, 6.127]], "Si": [[2.342, 0.618, 5.521], [10.163, 1.769, 8.115], [3.214, 10.501, 0.78], [5.897, 0.593, 6.209], [3.387, 7.484, 9.352], [6.425, 6.421, 1.855], [0.473, 6.075, 4.858], [10.997, 7.378, 9.786], [5.544, 7.34, 10.503], [9.887, 3.535, 4.612], [10.39, 11.947, 7.95], [11.754, 3.653, 0.798], [9.783, 5.387, 10.025], [0.955, 12.141, 2.271], [7.087, 7.654, 8.64], [6.365, 12.396, 1.59], [12.065, 9.886, 11.94], [11.974, 2.923, 7.269], [3.856, 5.572, 4.462], [0.888, 11.545, 4.631], [8.476, 9.398, 12.404], [8.681, 3.114, 2.531], [4.672, 3.066, 2.045], [2.801, 3.626, 6.482], [6.619, 4.205, 2.889], [4.74, 3.708, 12.184], [6.095, 5.693, 12.112], [7.948, 11.786, 3.278], [2.068, 9.686, 11.273], [12.052, 8.222, 2.432], [4.293, 0.708, 2.388], [10.982, 5.013, 7.696], [4.357, 12.315, 4.624], [2.404, 3.526, 11.865], [11.649, 1.201, 1.459], [0.192, 11.532, 8.551], [2.856, 8.461, 2.207], [9.76, 4.793, 1.285], [8.149, 0.339, 5.505], [1.283, 8.125, 4.052], [2.418, 0.921, 11.994], [7.003, 10.023, 8.876], [10.128, 9.319, 10.711], [10.154, 2.082, 10.423], [11.807, 2.238, 5.017], [10.538, 5.898, 4.707], [1.243, 4.419, 9.974], [11.095, 0.35, 11.782], [6.503, 6.616, 6.335], [10.129, 6.811, 2.54], [9.951, 7.427, 6.546], [8.66, 2.596, 6.437], [1.601, 2.775, 8.283], [1.646, 2.695, 4.632], [0.635, 11.936, 10.865], [7.829, 9.486, 3.915], [5.749, 2.441, 10.443], [11.145, 12.319, 4.877], [11.785, 10.472, 1.716], [4.56, 6.052, 7.722], [9.412, 9.619, 5.637], [5.348, 11.167, 7.531], [11.535, 3.937, 10.864], [3.624, 11.464, 9.024], [10.278, 12.091, 2.677], [2.01, 0.441, 7.901], [8.062, 1.315, 0.781], [1.232, 9.419, 8.146], [5.091, 2.854, 6.52], [4.448, 0.346, 10.807], [5.321, 11.133, 12.321], [8.991, 11.781, 12.015], [6.446, 9.451, 11.134], [4.688, 7.342, 3.139], [5.877, 3.895, 8.433], [7.984, 2.598, 11.303], [1.879, 9.637, 5.776], [8.986, 11.082, 9.641], [5.848, 8.468, 4.847], [5.917, 4.578, 5.076], [8.327, 4.884, 11.82], [1.226, 7.24, 0.979], [2.694, 4.068, 3.01], [1.351, 4.769, 1.168], [4.303, 10.111, 5.623], [8.214, 8.072, 2.017]]}}, "structure_relaxed_by_dft": {"cubic_cell_side_angstrom": 12.468, "positions_angstrom": {"B": [[0.595, 7.394, 10.474], [0.365, 7.628, 8.729], [2.622, 12.408, 1.31], [11.541, 6.955, 7.802], [8.965, 5.13, 8.015], [1.512, 5.814, 6.434], [2.844, 9.565, 9.381], [8.306, 6.623, 7.352], [0.684, 6.229, 7.829], [1.571, 6.459, 9.407], [3.14, 5.651, 6.291], [7.82, 3.956, 7.768], [0.724, 8.259, 11.805], [9.652, 11.505, 6.137]], "Si": [[2.343, 0.568, 5.552], [10.135, 1.756, 8.128], [3.165, 10.505, 0.786], [5.881, 0.589, 6.205], [3.467, 7.509, 9.348], [6.419, 6.398, 1.844], [0.614, 5.851, 4.642], [11.039, 7.458, 9.825], [5.561, 7.348, 10.54], [9.935, 3.544, 4.622], [10.37, 11.931, 7.96], [11.762, 3.67, 0.763], [9.893, 5.41, 9.987], [0.917, 12.148, 2.327], [7.045, 7.62, 8.59], [6.312, 0.043, 1.634], [12.025, 10.028, 11.978], [11.985, 2.892, 7.352], [3.842, 5.509, 4.393], [0.866, 11.508, 4.679], [8.452, 9.415, 12.441], [8.783, 3.155, 2.523], [5.253, 2.637, 1.8], [2.769, 3.614, 6.456], [6.718, 4.192, 2.886], [4.849, 3.655, 12.117], [6.142, 5.68, 12.097], [7.91, 11.871, 3.328], [2.016, 9.788, 11.23], [12.001, 8.243, 2.485], [4.117, 0.683, 2.461], [10.989, 4.989, 7.686], [4.342, 12.248, 4.654], [2.482, 3.517, 11.921], [11.647, 1.22, 1.48], [0.175, 11.558, 8.548], [2.822, 8.481, 2.212], [9.801, 4.843, 1.232], [8.133, 0.379, 5.533], [1.268, 8.087, 4.07], [2.428, 0.947, 11.987], [6.958, 10.012, 8.892], [10.119, 9.376, 10.76], [10.2, 2.073, 10.424], [11.77, 2.185, 5.114], [10.65, 5.872, 4.642], [1.338, 4.404, 10.01], [11.095, 0.34, 11.81], [6.525, 6.563, 6.238], [10.103, 6.828, 2.536], [10.009, 7.392, 6.472], [8.659, 2.63, 6.434], [1.635, 2.772, 8.302], [1.583, 2.592, 4.671], [0.658, 11.978, 10.85], [7.771, 9.52, 3.906], [5.817, 2.405, 10.373], [11.128, 12.292, 4.911], [11.743, 10.488, 1.782], [4.58, 6.069, 7.686], [9.433, 9.602, 5.604], [5.324, 11.153, 7.516], [11.595, 3.919, 10.83], [3.627, 11.465, 9.033], [10.243, 12.137, 2.698], [2.011, 0.437, 7.937], [8.089, 1.38, 0.802], [1.224, 9.455, 8.167], [5.052, 2.841, 6.513], [4.453, 0.362, 10.803], [5.287, 11.173, 12.355], [8.971, 11.777, 12.018], [6.417, 9.487, 11.172], [4.652, 7.304, 3.095], [5.862, 3.905, 8.42], [8.039, 2.611, 11.292], [1.835, 9.581, 5.787], [8.946, 11.081, 9.639], [5.802, 8.432, 4.823], [5.866, 4.514, 5.017], [8.379, 4.901, 11.776], [1.141, 7.248, 1.003], [2.018, 4.438, 3.326], [1.346, 4.778, 1.128], [4.257, 10.054, 5.64], [8.177, 8.077, 2.029]]}}, "run_times": ["melt and quenches on learned NEPs in LAMMPS, and an anneal on PET-MAD-S 1.6, 6 runs (100 atoms): 3,749 to 4,882 s each on 4 vCPUs (AMD EPYC).", "r²SCAN+rVV10 relaxation in VASP, 6 runs (100 atoms): 414 to 839 s each on 16 vCPUs (AMD EPYC, Intel Xeon).", "r²SCAN response to a field in VASP, with no result, 3 runs: 30 to 59 s each on 16 vCPUs (AMD EPYC, Intel Xeon).", "r²SCAN+rVV10 elastic constants in VASP, 6 runs (100 atoms): 491 to 861 s each on 16 vCPUs (AMD EPYC, Intel Xeon).", "HSE06 levels in VASP, 4 runs (100 atoms): 87 to 129 s each on 16 vCPUs (AMD EPYC, Intel Xeon).", "r²SCAN optical spectrum in VASP, 4 runs (100 atoms): 356 to 469 s each on 16 vCPUs (AMD EPYC).", "r²SCAN response to a field in VASP (100 atoms): 1,499 s on 16 vCPUs (AMD EPYC).", "r²SCAN+rVV10 force constants in VASP (100 atoms): 432 s on 16 vCPUs (AMD EPYC)."]}